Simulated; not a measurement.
{"formula": "HfZr2O", "space_group": "Pnna", "property": "Bader charges", "method": {"name": "r²SCAN, with Bader's analysis of the density", "program": "our DFT code", "known_error": "In our tests on over 100 crystals, our DFT code's and VASP's mean charges of an element differed by 0.01 e in the median, and by about 0.3 e at most, in perchlorates, where our DFT code's match a calculation with all the electrons."}, "notes": ["A Bader charge is not an oxidation state: in a salt it's usually smaller, and in an alloy it also counts how the atoms share the space.", "Our own script averages the atoms' charges, and gives any maximum of the density on a bond between two like atoms of a non-metal or metalloid to those atoms.", "Electrons between the atoms, as in an electride, count as an atom's unless the density has a maximum there.", "The values leave out spin–orbit coupling."], "structure": {"cell": {"a": 5.652, "b": 5.163, "c": 9.758}, "sites": [["Hf", "4d", 0.0965, 0.25, 0.25], ["Zr", "8e", 0.0798, 0.2448, 0.583], ["O", "4c", 0.25, 0, 0.0829]], "relaxed_in": "r²SCAN", "starting_structure": "a calculated one from the Alexandria database"}, "values": {"mean_charges_e": {"Hf": 0.22, "Zr": 0.64, "O": -1.51}, "mean_basin_volumes_Å3": {"Hf": 21.9, "Zr": 19.4, "O": 10.4}}, "ground_state": {"method": "r²SCAN", "program": "our DFT code", "energy_above_hull_meV_per_atom": 21, "magnetic_order": "none"}, "run_times": {"this_property": ["Our DFT code, r²SCAN single point with Bader charges (16 atoms, 320 k-points): 37 s on 16 vCPUs (AMD EPYC)."]}}